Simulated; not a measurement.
{"molecule": "Fe(CO)3(NCMe)", "what": "How (acetonitrile)tricarbonyliron ionises, takes up an electron and breaks into ions, in the gas", "formula": "C5H3FeNO3", "ligands": {"CO": "carbonyl", "NCMe": "acetonitrile"}, "about": "Each species is calculated as one molecule in vacuum, in its lowest form found. Molecules are chosen to fill series, and some have never been made.", "series": ["The ions of M(CO)3(NCMe), in the gas", "The ions of Fe(CO)3L (L neutral), in the gas", "Ions by the loss of CO from M(CO)3(NCMe), in the gas", "Ions by the loss of CO from Fe(CO)3L (L neutral), in the gas", "Ions by the loss of NCMe from M(CO)3(NCMe), in the gas", "Ions by the loss of L from Fe(CO)3L (L neutral), in the gas"], "method": {"program": "PySCF 2.15.1, with density fitting. Our own code converges most of its orbitals, by direct minimisation, moves the atoms, and does some of its sums in a faster order.", "structures": "Relaxed in ωB97X-D3(BJ) and def2-TZVP (def2-SVP on C and H past 12 atoms), with core potentials beyond Kr, and with diffuse s and p functions for an anion. Differences of its forces gave the harmonic vibrations. Hirshfeld's charges and spins rest on spherical, spin-restricted Hartree–Fock atoms in their ground configurations, with fractional fillings.", "search": "A neutral's shapes, conformers and spins were searched with the learned potential OrbMol-v2, and then with DFT. Each ion was relaxed in its likely spins, first in def2-SVP, from the neutral's structure, from forms that the potential proposed and, with up to 8 atoms, from stretched and bent ones. It's the lowest form that any start reached, even if its bonds changed. Other isomers weren't searched for, and may lie lower. Anions were also given a start with an acetonitrile bound side-on. For Fe(CO)2(NCMe) the neutral was also given a start with its acetonitrile side-on, and the ions started from an earlier search's forms too. For Fe(CO)2(NCMe), a low form with other bonds that the search had passed over was then tried in ωB97M-V. DFT then also relaxed Fe(CO)3(NCMe)⁻ and Fe(CO)2(NCMe)⁻ from the potential's forms with an acetonitrile split into CH3 and CN on the metal. DFT then also relaxed Fe(CO)3(NCMe)⁻ from the potential's forms with CN on the metal, and the acetonitrile's CH3 on a CO. No neutral had such a start, so an affinity to one of those forms includes the energy of its change of bonds. Whatever its spin, such a further form is given only if, with the shared terms, it's over 0.05 eV below the first in ωB97M-V, and below it in another functional too.", "energies": "Differences of single points on those structures, with all electrons and scalar relativity (X2C), in x2c-TZVPPall with diffuse s, p and d functions (on H, x2c-TZVPall with a diffuse s). Each electronic state is the lowest found in ωB97X-D3(BJ), and the other methods start from it. Open shells are unrestricted, and so is a singlet where that was found to lower it. The main method is ωB97M-V, whose VV10 term is added after convergence, and B2GP-PLYP is a double hybrid. Each species has the spin that is lowest in ωB97M-V, unless all three other functionals put another lower. PBE0, and r²SCAN more so, tend to spread a hole or an extra electron too widely, which makes such ions too stable. An anion counts only if it holds its electron, in ωB97M-V and at its own structure, since the energy of one that doesn't depends on the basis.", "shared_terms": "Every method's value includes the same spin–orbit shift, from two-component X2C with Boettger's screening, in a split-valence basis, with 30% exact and 70% non-collinear Slater exchange, whose spin part is scaled where a transition metal's spin would otherwise change. In tests that scaling itself lowered a state by up to 0.14 eV (2% of an ionisation energy), and which states had it isn't recorded. The shift can also miss much of a degenerate level's lowering, which matters most in small radicals of heavy metals. Adiabatic values and thresholds are for 0 K, with the same unscaled zero-point energies. Vertical ones have none. An affinity is positive where the anion lies below the neutral.", "neutrals_whose_search_was_refined_in_PBE0-D3(BJ)_in_dft": ["Fe(CO)3(NCMe)", "CO", "Fe(CO)3", "MeCN"]}, "checks_against_measurements": ["On 24 measured vertical ionisation energies of transition metals' compounds (d⁰ and d¹⁰ halides and oxides, metallocenes and two carbonyls), ωB97M-V is off by a mean of 0.22 eV (2.3%), which passes the limit of 5% that was set beforehand, as do its trends. It had no case like this one, so this counts as unchecked.", "On 23 measured adiabatic ionisation energies of transition metals' compounds (small oxides, carbonyls, Cp compounds and three monofluorides), ωB97M-V is off by a mean of 0.22 eV (2.9%), which passes the limit of 5% that was set beforehand, as do its trends. It had no case like this one, so this counts as unchecked.", "On 36 measured adiabatic electron affinities of transition metals' compounds (mostly oxides and carbonyls, with only two halides), ωB97M-V is off by a mean of 0.20 eV (9.8%), which passes the limit of 12% that was set beforehand, as do its trends. It had no case like this one, so this counts as unchecked.", "On 14 measured vertical detachment energies (two thirds of them of metal halides' closed-shell anions), ωB97M-V is off by a mean of 0.13 eV (2.7%), but that is too few to judge. It gave no value for 1 more. Its mean signed error is -2.0%, and its largest is 0.22 eV. Its differences between related molecules are 17% off, and 5 of the 5 that are clearly not zero have the right sign. The other methods' mean errors are PBE0-D3(BJ) 11.1% on 14, r²SCAN-D4 15.0% on 14, B2GP-PLYP-D3(BJ) 5.4% on 14, CCSD(T) 1.2% on 14.", "On 16 measured thresholds of dissociative ionisation (of halomethanes, three hydrides and three carbonyls), ωB97M-V is off by a mean of 0.25 eV (2.1%), which passes the limit of 3% that was set beforehand, as do its trends. It had no case like this one, so this counts as unchecked.", "Vertical affinities and the other thresholds have no check of their own."], "check_of_the_search": "120 of these molecules, of up to 25 atoms, were drawn at random and calculated again from other starts, with twice the search. Of 63 main-group ones, 59 kept their ionisation energies and adiabatic affinity within 0.05 eV (about 0.5% of an ionisation energy), and in 1 a value changed by over 0.2 eV or only one search found the ion. Of 57 with a transition metal, 54 kept their ionisation energies and adiabatic affinity within 0.05 eV (about 0.5% of an ionisation energy), and in none a value changed by over 0.2 eV or only one search found the ion.", "check_in_a_second_code": "Psi4 1.11 repeated ωB97M-V's single points for 56 small molecules drawn at random, from its own first guess and with no search for the electronic state. Of 99 adiabatic ionisation energies and affinities, 88 agree within 0.02 eV (about 0.2% of an ionisation energy, or 1% of an affinity), and 9 differ by over 0.1 eV. In 8 of those Psi4's total energies are the higher, as they would be if it stopped in a higher state. The median difference is 0.3 meV. ", "doubts": ["Some of these results are doubtful; see the notes after them."], "ionisation": {"vertical_ionisation_energy": {"eV": {"ωB97M-V": 6.62, "PBE0-D3(BJ)": 6.85, "r²SCAN-D4": 7.33, "B2GP-PLYP-D3(BJ)": 6.63}, "agreement": "They agree on its sign, and span 0.71 eV (11% of ωB97M-V's).", "of_which_eV": {"spin–orbit": 0.0}}, "adiabatic_ionisation_energy": {"eV": {"ωB97M-V": 5.84, "PBE0-D3(BJ)": 6.27, "r²SCAN-D4": 7.0, "B2GP-PLYP-D3(BJ)": 6.12}, "agreement": "They agree on its sign, and span 1.16 eV (20% of ωB97M-V's).", "of_which_eV": {"zero-point": -0.03, "spin–orbit": 0.0}}, "the_ion's_relaxation_from_the_neutral's_structure_in_ωB97M-V_eV": -0.75, "the_orbital_that_is_emptied_in_ωB97M-V": {"percent_on": {"Fe 3d": 59, "C 2p": 20, "O 2p": 15}, "rms_radius_Å": 1.6, "without_that_electron_it_is_a": "quartet"}}, "attachment": {"vertical_electron_affinity": {"eV": {"ωB97M-V": 0.17, "PBE0-D3(BJ)": 0.42, "r²SCAN-D4": 0.75, "B2GP-PLYP-D3(BJ)": -0.05}, "agreement": "They leave its sign open, as one is within 0.05 eV of zero, and span 0.80 eV (471% of ωB97M-V's).", "of_which_eV": {"spin–orbit": 0.0}}, "adiabatic_electron_affinity": {"the_ion_is": "rearranged", "eV": {"ωB97M-V": 1.93, "PBE0-D3(BJ)": 1.79, "r²SCAN-D4": 2.03, "B2GP-PLYP-D3(BJ)": 2.89}, "agreement": "They agree on its sign, and span 1.10 eV (57% of ωB97M-V's).", "of_which_eV": {"zero-point": 0.05, "spin–orbit": 0.0}}, "anion's_vertical_detachment_energy": {"the_ion_is": "rearranged", "eV": {"ωB97M-V": 3.15, "PBE0-D3(BJ)": 3.38, "r²SCAN-D4": 3.44, "B2GP-PLYP-D3(BJ)": 3.92}, "agreement": "They agree on its sign, and span 0.77 eV (24% of ωB97M-V's).", "of_which_eV": {"spin–orbit": 0.0}}, "the_ion's_relaxation_from_the_neutral's_structure_in_ωB97M-V_eV": -1.71, "the_extra_electron's_orbital_in_the_relaxed_anion_in_ωB97M-V": {"percent_on": {"Fe 3d": 63, "C 2p": 13, "C 2s": 9, "O 2p": 5, "beyond the free atoms' filled and partly filled shells": 4}, "rms_radius_Å": 1.4, "without_that_electron_it_is_a": "singlet"}, "notes": ["Fe(CO)3(NCMe)⁻ has 1 stretched or broken Fe–N bond (3.14 Å), 1 stretched or broken C–C bond (2.74 Å) and 2 new Fe–C contacts at a bonding distance (1.98, 2.05 Å).", "A spectrum is unlikely to show the adiabatic value, since that form is so unlike the neutral, and a barrier may lie between them.", "In ωB97M-V a doublet form of Fe(CO)3(NCMe)⁻ with no acetonitrile split lies 0.48 eV higher at 0 K, and gives an affinity of 1.45 eV."]}, "breaking": {"a_threshold_is": "The least energy that an electron has to bring, for two parts at rest in their lowest forms. An ion can appear later than that, since no barrier or rate of breaking is calculated, and attachment happens only at the molecule's resonances, which aren't calculated either. A negative threshold means that the step gives out energy. To break a bond into neutrals or an ion pair, an electron usually has to excite the molecule first, which can take several eV more than the energy given. Only the breaks that are listed were calculated, and another, such as one within a ligand or the loss of H2 or HX, may need less.", "breaks": [{"parts": [{"species": "Fe(CO)2(NCMe)", "name": "(acetonitrile)dicarbonyliron", "spins": {"Fe(CO)2(NCMe)": "triplet", "Fe(CO)2(NCMe)⁺": "quartet", "Fe(CO)2(NCMe)⁻": "doublet"}, "in_ωB97M-V_eV": {"adiabatic ionisation energy, to Fe(CO)2(NCMe)⁺ (rearranged)": 5.53, "adiabatic electron affinity, to Fe(CO)2(NCMe)⁻ (rearranged)": 2.09}, "notes": ["Fe(CO)2(NCMe) has 1 further Fe–C contact at a bonding distance (1.93 Å).", "Fe(CO)2(NCMe)⁺ has 1 stretched or broken Fe–C bond (3.16 Å).", "Fe(CO)2(NCMe)⁻ has 1 stretched or broken Fe–N bond (3.15 Å), 1 stretched or broken C–C bond (2.77 Å) and 1 new Fe–C contact at a bonding distance (2.05 Å).", "In ωB97M-V a doublet form of Fe(CO)2(NCMe)⁻ with no acetonitrile split lies 0.62 eV higher at 0 K, and gives an affinity of 1.47 eV."]}, {"species": "CO", "name": "carbon monoxide", "spins": {"CO": "singlet", "CO⁺": "doublet"}, "in_ωB97M-V_eV": {"adiabatic ionisation energy": 14.21}, "notes": ["No form of CO⁻ was found that holds its electron and lies less than 1 eV above CO, in ωB97X-D3(BJ) and without zero-point energy."]}], "thresholds": [{"bond dissociation energy at 0 K": "Fe(CO)3(NCMe) → Fe(CO)2(NCMe) + CO", "eV": {"ωB97M-V": 1.22, "PBE0-D3(BJ)": 1.44, "r²SCAN-D4": 1.86, "B2GP-PLYP-D3(BJ)": 1.82}, "agreement": "They agree on its sign, and span 0.64 eV (52% of ωB97M-V's).", "of_which_eV": {"zero-point": -0.08, "spin–orbit": 0.0}}, {"dissociative ionisation": "e⁻ + Fe(CO)3(NCMe) → Fe(CO)2(NCMe)⁺ (rearranged) + CO + 2 e⁻", "eV": {"ωB97M-V": 6.75, "PBE0-D3(BJ)": 7.32, "r²SCAN-D4": 8.24, "B2GP-PLYP-D3(BJ)": 7.21}, "agreement": "They agree on its sign, and span 1.49 eV (22% of ωB97M-V's).", "of_which_eV": {"zero-point": -0.1, "spin–orbit": 0.0}, "dissociation_energy_of_Fe(CO)3(NCMe)⁺_into_these_in_ωB97M-V_eV": 0.91}, {"dissociative ionisation": "e⁻ + Fe(CO)3(NCMe) → Fe(CO)2(NCMe) + CO⁺ + 2 e⁻", "eV": {"ωB97M-V": 15.43, "PBE0-D3(BJ)": 15.42, "r²SCAN-D4": 15.7, "B2GP-PLYP-D3(BJ)": 15.85}, "agreement": "They agree on its sign, and span 0.43 eV (3% of ωB97M-V's).", "of_which_eV": {"zero-point": -0.08, "spin–orbit": 0.0}, "dissociation_energy_of_Fe(CO)3(NCMe)⁺_into_these_in_ωB97M-V_eV": 9.59}, {"dissociative attachment": "e⁻ + Fe(CO)3(NCMe) → Fe(CO)2(NCMe)⁻ (rearranged) + CO", "eV": {"ωB97M-V": -0.88, "PBE0-D3(BJ)": -0.5, "r²SCAN-D4": -0.47, "B2GP-PLYP-D3(BJ)": -0.39}, "agreement": "They agree on its sign, and span 0.49 eV (56% of ωB97M-V's).", "of_which_eV": {"zero-point": -0.15, "spin–orbit": 0.0}, "dissociation_energy_of_Fe(CO)3(NCMe)⁻_into_these_in_ωB97M-V_eV": 1.05}, {"ion pair": "e⁻ + Fe(CO)3(NCMe) → Fe(CO)2(NCMe)⁻ (rearranged) + CO⁺ + e⁻", "eV": {"ωB97M-V": 13.34, "PBE0-D3(BJ)": 13.47, "r²SCAN-D4": 13.37, "B2GP-PLYP-D3(BJ)": 13.63}, "agreement": "They agree on its sign, and span 0.29 eV (2% of ωB97M-V's).", "of_which_eV": {"zero-point": -0.14, "spin–orbit": 0.0}}]}, {"parts": [{"species": "Fe(CO)3", "name": "tricarbonyliron", "spins": {"Fe(CO)3": "triplet", "Fe(CO)3⁺": "quartet", "Fe(CO)3⁻": "doublet"}, "in_ωB97M-V_eV": {"adiabatic ionisation energy": 6.62, "adiabatic electron affinity": 1.36}}, {"species": "MeCN", "name": "acetonitrile", "spins": {"MeCN": "singlet", "MeCN⁺": "doublet"}, "in_ωB97M-V_eV": {"adiabatic ionisation energy": 11.86}, "notes": ["No form of MeCN⁻ was found that holds its electron and lies less than 1 eV above MeCN, in ωB97X-D3(BJ) and without zero-point energy."]}], "thresholds": [{"bond dissociation energy at 0 K": "Fe(CO)3(NCMe) → Fe(CO)3 + MeCN", "eV": {"ωB97M-V": 1.16, "PBE0-D3(BJ)": 1.24, "r²SCAN-D4": 1.41, "B2GP-PLYP-D3(BJ)": 0.89}, "agreement": "They agree on its sign, and span 0.52 eV (45% of ωB97M-V's).", "of_which_eV": {"zero-point": -0.05, "spin–orbit": 0.0}}, {"dissociative ionisation": "e⁻ + Fe(CO)3(NCMe) → Fe(CO)3⁺ + MeCN + 2 e⁻", "eV": {"ωB97M-V": 7.79, "PBE0-D3(BJ)": 8.29, "r²SCAN-D4": 9.24, "B2GP-PLYP-D3(BJ)": 8.2}, "agreement": "They agree on its sign, and span 1.45 eV (19% of ωB97M-V's).", "of_which_eV": {"zero-point": -0.08, "spin–orbit": 0.0}, "dissociation_energy_of_Fe(CO)3(NCMe)⁺_into_these_in_ωB97M-V_eV": 1.95}, {"dissociative ionisation": "e⁻ + Fe(CO)3(NCMe) → Fe(CO)3 + MeCN⁺ + 2 e⁻", "eV": {"ωB97M-V": 13.03, "PBE0-D3(BJ)": 13.02, "r²SCAN-D4": 13.08, "B2GP-PLYP-D3(BJ)": 12.96}, "agreement": "They agree on its sign, and span 0.12 eV (1% of ωB97M-V's).", "of_which_eV": {"zero-point": -0.19, "spin–orbit": 0.0}, "dissociation_energy_of_Fe(CO)3(NCMe)⁺_into_these_in_ωB97M-V_eV": 7.19}, {"dissociative attachment": "e⁻ + Fe(CO)3(NCMe) → Fe(CO)3⁻ + MeCN", "eV": {"ωB97M-V": -0.19, "PBE0-D3(BJ)": -0.34, "r²SCAN-D4": -0.51, "B2GP-PLYP-D3(BJ)": -0.59}, "agreement": "They agree on its sign, and span 0.40 eV (211% of ωB97M-V's).", "of_which_eV": {"zero-point": -0.05, "spin–orbit": 0.0}, "dissociation_energy_of_Fe(CO)3(NCMe)⁻_into_these_in_ωB97M-V_eV": 1.74}, {"ion pair": "e⁻ + Fe(CO)3(NCMe) → Fe(CO)3⁻ + MeCN⁺ + e⁻", "eV": {"ωB97M-V": 11.67, "PBE0-D3(BJ)": 11.44, "r²SCAN-D4": 11.17, "B2GP-PLYP-D3(BJ)": 11.47}, "agreement": "They agree on its sign, and span 0.50 eV (4% of ωB97M-V's).", "of_which_eV": {"zero-point": -0.19, "spin–orbit": 0.0}}]}], "notes": ["In ωB97M-V the lowest dissociative ionisation here is e⁻ + Fe(CO)3(NCMe) → Fe(CO)2(NCMe)⁺ (rearranged) + CO + 2 e⁻, at 6.75 eV. It's the lowest in the other methods too.", "Of the thresholds given, the lowest whose ion keeps its own bonds is e⁻ + Fe(CO)3(NCMe) → Fe(CO)3⁺ + MeCN + 2 e⁻, at 7.79 eV.", "In ωB97M-V the lowest dissociative attachment here is e⁻ + Fe(CO)3(NCMe) → Fe(CO)2(NCMe)⁻ (rearranged) + CO, at -0.88 eV. Another is lower in r²SCAN-D4 and B2GP-PLYP-D3(BJ).", "Of the thresholds given, the lowest whose ion keeps its own bonds is e⁻ + Fe(CO)3(NCMe) → Fe(CO)3⁻ + MeCN, at -0.19 eV."]}, "structures": [{"species": "Fe(CO)3(NCMe)", "spin": "triplet", "⟨S²⟩_in_ωB97M-V": 2.09, "spins_relaxed": ["singlet", "triplet"], "in_ωB97X-D3(BJ)": {"parts": [{"part": "Fe", "count": 1, "Hirshfeld_charge_e": 0.0, "Hirshfeld_spin": 1.91}, {"part": "CO", "count": 3, "distances_Å": {"Fe–C": 1.84}, "Hirshfeld_charge_e": -0.08, "Hirshfeld_spin": -0.01}, {"part": "NCMe", "count": 1, "distances_Å": {"Fe–N": 2.005}, "Hirshfeld_charge_e": 0.23, "Hirshfeld_spin": 0.11}], "angles_degrees": {"C–Fe–C": [98], "C–Fe–N": [119]}, "zero_point_energy_eV": 1.931, "atoms_Å": "Fe 0.000 0.000 0.000; C -0.280 0.256 -1.800; O -0.418 0.447 -2.923; C -0.001 1.766 0.517; O 0.029 2.876 0.805; C 1.821 -0.255 -0.053; O 2.961 -0.373 -0.114; C -2.644 -3.006 2.289; C -1.806 -2.055 1.563; N -1.148 -1.309 0.994; H -2.424 -4.027 1.948; H -2.441 -2.930 3.366; H -3.704 -2.781 2.102"}}, {"species": "Fe(CO)3(NCMe)⁺", "spin": "quartet", "⟨S²⟩_in_ωB97M-V": 3.79, "spins_relaxed": ["doublet", "quartet"], "electronic_energies_of_other_low_spins_over_this_one_eV": {"doublet": {"ωB97M-V": 0.16, "PBE0-D3(BJ)": 0.05, "r²SCAN-D4": -0.28, "B2GP-PLYP-D3(BJ)": -0.13}}, "starts_relaxed": {"by the learned potential": 56, "by DFT": 5}, "in_ωB97X-D3(BJ)": {"parts": [{"part": "Fe", "count": 1, "Hirshfeld_charge_e": 0.18, "Hirshfeld_spin": 2.77}, {"part": "CO", "count": 3, "distances_Å": {"Fe–C": 2.011}, "Hirshfeld_charge_e": 0.17, "Hirshfeld_spin": 0.05}, {"part": "NCMe", "count": 1, "distances_Å": {"Fe–N": 2.031}, "Hirshfeld_charge_e": 0.31, "Hirshfeld_spin": 0.07}], "angles_degrees": {"C–Fe–C": [109], "C–Fe–N": [110]}, "zero_point_energy_eV": 1.896, "atoms_Å": "Fe 0.000 0.000 0.000; C -0.619 0.123 -1.909; O -0.974 0.183 -2.975; C -0.132 1.817 0.851; O -0.216 2.829 1.336; C 1.917 -0.606 0.032; O 2.986 -0.954 0.057; C -2.659 -3.005 2.322; C -1.821 -2.062 1.591; N -1.162 -1.320 1.016; H -2.166 -3.987 2.348; H -2.808 -2.640 3.349; H -3.632 -3.095 1.818"}}, {"species": "Fe(CO)3(NCMe)⁻", "spin": "doublet", "⟨S²⟩_in_ωB97M-V": 0.77, "spins_relaxed": ["doublet", "quartet"], "starts_relaxed": {"by the learned potential": 32, "by DFT": 9}, "in_ωB97X-D3(BJ)": {"parts": [{"part": "Fe", "count": 1, "Hirshfeld_charge_e": -0.02, "Hirshfeld_spin": 0.93}, {"part": "CO", "count": 1, "distances_Å": {"Fe–C": 1.796}, "Hirshfeld_charge_e": -0.09, "Hirshfeld_spin": 0.01}, {"part": "CO", "count": 1, "distances_Å": {"Fe–C": 1.781}, "Hirshfeld_charge_e": -0.11, "Hirshfeld_spin": 0.04}, {"part": "CO", "count": 1, "distances_Å": {"Fe–C": 1.825}, "Hirshfeld_charge_e": -0.07, "Hirshfeld_spin": 0.0}, {"part": "NCMe", "count": 1, "distances_Å": {"Fe–N": 3.138}, "Hirshfeld_charge_e": -0.72, "Hirshfeld_spin": 0.03}], "angles_degrees": {"C–Fe–C": [97, 99, 100], "C–Fe–N": [89, 101, 158]}, "zero_point_energy_eV": 1.883, "atoms_Å": "Fe 0.000 0.000 0.000; C -0.267 -0.083 -1.774; O -0.428 -0.135 -2.913; C -0.316 1.743 0.185; O -0.494 2.869 0.364; C 1.824 0.021 0.047; O 2.965 0.008 0.192; C -0.167 -0.022 2.047; C -0.345 -1.942 0.107; N -0.559 -3.083 0.170; H 0.395 -0.877 2.455; H 0.159 0.892 2.577; H -1.233 -0.190 2.282"}}], "notes_on_the_results": {"doubts": ["ωB97M-V lies 0.46 eV outside the other functionals' range for e⁻ + Fe(CO)3(NCMe) → Fe(CO)2(NCMe)⁺ (rearranged) + CO + 2 e⁻ (and over 0.3 eV for 2 more thresholds), so the main value is unsure. In smaller compounds of transition metals where it did so, CCSD(T) usually lay towards the others.", "The double hybrid lies 0.86 eV outside the other functionals' range for the adiabatic electron affinity. Either side may be wrong, as where one determinant describes a species badly.", "In the reference determinant of B2GP-PLYP-D3(BJ), Fe(CO)3(NCMe) is a mixture of spins (⟨S²⟩ is 2.77, against 2.00 for a pure triplet), which makes B2GP-PLYP-D3(BJ) less sure.", "The methods disagree on the spin of Fe(CO)3(NCMe)⁺: the doublet is lower in r²SCAN-D4 and B2GP-PLYP-D3(BJ), by up to 0.28 eV. The relaxed Fe(CO)3(NCMe)⁺ is taken as the quartet in every method.", "In the reference determinant of B2GP-PLYP-D3(BJ), Fe(CO)3(NCMe)⁻ is a mixture of spins (⟨S²⟩ is 0.95, against 0.75 for a pure doublet), which makes B2GP-PLYP-D3(BJ) less sure.", "The methods disagree on the form of Fe(CO)2(NCMe): another is lower in r²SCAN-D4, by up to 0.15 eV.", "In the reference determinant of B2GP-PLYP-D3(BJ), Fe(CO)2(NCMe) is a mixture of spins (⟨S²⟩ is 2.80, against 2.00 for a pure triplet), which makes B2GP-PLYP-D3(BJ) less sure.", "In the reference determinant of B2GP-PLYP-D3(BJ), Fe(CO)2(NCMe)⁻ is a mixture of spins (⟨S²⟩ is 1.58, against 0.75 for a pure doublet), which makes B2GP-PLYP-D3(BJ) less sure.", "In the reference determinant of B2GP-PLYP-D3(BJ), Fe(CO)3 is a mixture of spins (⟨S²⟩ is 2.40, against 2.00 for a pure triplet), which makes B2GP-PLYP-D3(BJ) less sure.", "The methods disagree on the spin of Fe(CO)3⁻: the quartet is lower in B2GP-PLYP-D3(BJ), by up to 0.21 eV. The relaxed Fe(CO)3⁻ is taken as the doublet in every method.", "In the reference determinant of B2GP-PLYP-D3(BJ), Fe(CO)3⁻ is a mixture of spins (⟨S²⟩ is 1.69, against 0.75 for a pure doublet), which makes B2GP-PLYP-D3(BJ) less sure.", "In ωB97M-V, Fe(CO)3(NCMe)⁻ at the neutral's structure is a mixture of spins (⟨S²⟩ is 1.02, against 0.75 for a pure doublet), and no energy is corrected for that.", "In B2GP-PLYP-D3(BJ), Fe(CO)3(NCMe)⁻ at the neutral's structure slid away from the electronic state that it started in."]}, "run_times": ["ωB97X-D3(BJ) relaxations of a neutral species, with its vibrations, and its single points in four functionals and with spin–orbit coupling, and its ions at that structure, its Hartree–Fock orbitals and its dipole in small fields, in PySCF, 3 runs (7 to 13 atoms): 1,096 to 1,797 s each on 8 vCPUs (AMD EPYC).", "search over the ions' shapes, conformers and spins, with the learned potential OrbMol-v2, 4 runs (6 to 13 atoms): 21 to 85 s each on 4 vCPUs (AMD EPYC, Intel Xeon).", "ωB97X-D3(BJ) relaxations of a cation, with its vibrations, and its single points in four functionals and with spin–orbit coupling, in PySCF, 3 runs (7 to 13 atoms): 1,305 to 2,381 s each on 8 vCPUs (AMD EPYC).", "ωB97X-D3(BJ) relaxations of an anion, with its vibrations, and its single points in four functionals and with spin–orbit coupling, in PySCF, 6 runs (7 to 13 atoms): 955 to 3,228 s each on 8 vCPUs (AMD EPYC, Intel Xeon).", "search over shapes, conformers and spins, with the learned potential OrbMol-v2 (11 atoms): 66 s on 4 vCPUs (AMD EPYC).", "ωB97X-D3(BJ) relaxations of a neutral species, with its vibrations, and its single points in four functionals and with spin–orbit coupling, and its ions at that structure, its Hartree–Fock orbitals and its dipole in small fields, in PySCF, 3 runs (2 to 11 atoms): 21 to 2,080 s each on 4 vCPUs (AMD EPYC).", "ωB97X-D3(BJ) relaxations of an anion, with its vibrations, and its single points in four functionals and with spin–orbit coupling, in PySCF (11 atoms): 2,731 s on 4 vCPUs (AMD EPYC).", "ωB97X-D3(BJ) relaxations of a cation, with its vibrations, and its single points in four functionals and with spin–orbit coupling, in PySCF, 2 runs (2 to 6 atoms): 26 to 126 s each on 4 vCPUs (AMD EPYC).", "ωB97X-D3(BJ) relaxations of an anion, in PySCF, 2 runs (2 to 6 atoms): 14 to 135 s each on 4 vCPUs (AMD EPYC)."]}